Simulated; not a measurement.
{"series": "Loss of OPh from MCl2(OPh) as a radical, in the gas", "what_changes": "the central atom, M", "about": "These values are gathered from the members' own records, and the series may have further members that aren't given here. A pair of members is compared in the methods that have both. The methods disagree on it if two put it in opposite orders, each by more than any stated margin, and it's otherwise too close to tell if one is within that margin. Signs are counted likewise. A percentage is null where the mean size is within the margin. Agreement between methods doesn't show that they're right.", "quantities": [{"quantity": "the reaction's enthalpy at 298 K, in kJ/mol", "methods_and_checks": ["Single points, in Gaussian bases, on PBE0-D3(BJ) structures, with shared vibrational and spin–orbit terms. CCSD(T) is in a triple-zeta basis, with MP2's correction to quadruple zeta. A member may never have been made. The check that follows covers only the members that are marked as within it. On 36 measured main-group bond enthalpies (nearly all to H, halogens or alkyls, and none of them to Ga or In), ωB97M-V is off by a mean of 10 kJ/mol (3.1%), and passes the marks that were set beforehand."], "members": [{"member": "BCl2(OPh)", "ωB97M-V": 488.5, "PBE0-D3(BJ)": 463.2, "r²SCAN-D4": 446.3, "ωB97M(2)": 488.2, "CCSD(T)": 480.8}, {"member": "AlCl2(OPh)", "ωB97M-V": 404.4, "PBE0-D3(BJ)": 378.1, "r²SCAN-D4": 374.0, "ωB97M(2)": 401.6, "CCSD(T)": 404.5}, {"member": "GaCl2(OPh)", "ωB97M-V": 282.4, "PBE0-D3(BJ)": 270.8, "r²SCAN-D4": 265.0, "ωB97M(2)": 295.2, "CCSD(T)": 297.3}, {"member": "InCl2(OPh)", "ωB97M-V": 218.6, "PBE0-D3(BJ)": 203.6, "r²SCAN-D4": 198.3, "ωB97M(2)": 226.9, "CCSD(T)": 223.2}], "agreement": {"margin": 4.0, "all methods": {"on_each_member's_sign": {"agree": 4, "disagree": 0}, "on_each_pair's_order": {"agree": 6, "disagree": 0}}, "PBE0-D3(BJ) against ωB97M-V": {"on_each_member's_sign": {"agree": 4, "disagree": 0}, "on_each_pair's_order": {"agree": 6, "disagree": 0}, "mean_difference": -19.5, "mean_absolute_difference_as_percent_of_the_mean_size": 5.6, "mean_absolute_difference_in_changes_between_members_as_percent_of_their_mean_size": 5.8}, "r²SCAN-D4 against ωB97M-V": {"on_each_member's_sign": {"agree": 4, "disagree": 0}, "on_each_pair's_order": {"agree": 6, "disagree": 0}, "mean_difference": -27.6, "mean_absolute_difference_as_percent_of_the_mean_size": 7.9, "mean_absolute_difference_in_changes_between_members_as_percent_of_their_mean_size": 9.1}, "ωB97M(2) against ωB97M-V": {"on_each_member's_sign": {"agree": 4, "disagree": 0}, "on_each_pair's_order": {"agree": 6, "disagree": 0}, "mean_difference": 4.5, "mean_absolute_difference_as_percent_of_the_mean_size": 1.7, "mean_absolute_difference_in_changes_between_members_as_percent_of_their_mean_size": 5.9}, "CCSD(T) against ωB97M-V": {"on_each_member's_sign": {"agree": 4, "disagree": 0}, "on_each_pair's_order": {"agree": 6, "disagree": 0}, "mean_difference": 2.98, "mean_absolute_difference_as_percent_of_the_mean_size": 2.0, "mean_absolute_difference_in_changes_between_members_as_percent_of_their_mean_size": 7.8}}}, {"quantity": "the length of the bond that breaks, in Å", "methods_and_checks": ["Relaxed in PBE0-D3(BJ), in the DFT code. On 33 measured gas-phase bond lengths, PBE0-D3(BJ) is off by a mean of 0.009 Å (0.5%), and passes the marks that were set beforehand."], "members": [{"member": "BCl2(OPh)", "PBE0-D3(BJ)": 1.341}, {"member": "AlCl2(OPh)", "PBE0-D3(BJ)": 1.668}, {"member": "GaCl2(OPh)", "PBE0-D3(BJ)": 1.763}, {"member": "InCl2(OPh)", "PBE0-D3(BJ)": 1.974}]}]}